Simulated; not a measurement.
{"formula": "Ca4N2Te", "space_group": "Cmcm", "property": "refractive index and optical absorption", "method": {"name": "r²SCAN by independent particles, moved to HSE06's gap, without excitons, local fields, phonons or spin–orbit coupling", "program": "dft", "known_error": "In our tests on 54 crystals with direct gaps over 1.2 eV, it missed the refractive index measured below the gap by 3% on average, while Abbe numbers were about a quarter too high, and absorption near the edge was often only half the measured."}, "notes": ["If p, d or f levels of Te form a band edge, spin–orbit coupling mixes them, which can brighten a weak or forbidden transition, though not one that parity forbids, and can shrink the spread between polarisations.", "The onsets share the error of HSE06's gap. In our tests on 150 semiconductors to which it gave 1 to 4 eV, HSE06 missed the measured gap by 0.3 eV on average, and was up to about 1 eV too narrow in ionic ones."], "caution": "The crystal's structure or ground state is in some doubt; see the notes after the results.", "values": {"refractive_index_at_long_wavelengths": 2.51, "electronic_permittivity": 6.29, "refractive_index_at_589_nm": 2.95, "refractive_index_at_589_nm_by_polarisation": {"along a": 2.72, "along b": 3.08, "along c": 3.03}, "birefringence_at_long_wavelengths": 0.032, "birefringence_at_589_nm": 0.367, "abbe_number": null, "onset_of_direct_absorption_at_1_per_μm_eV": 1.71, "onset_above_band_gap_eV": 0.15, "onset_of_direct_absorption_at_10_per_μm_eV": 2.26, "direct_absorption_at_589_nm_per_μm": 7.2, "efficiency_of_an_ideal_solar_cell_0.5_μm_thick_by_direct_absorption_percent": 25.7}, "structure": {"cell": {"a": 3.84, "b": 12.385, "c": 12.521}, "sites": [["Ca", "4a", 0, 0, 0], ["Ca", "4c", 0, 0.4212, 0.25], ["Ca", "8f", 0, 0.2596, 0.5946], ["N", "8f", 0, 0.3607, 0.0674], ["Te", "4c", 0, 0.1109, 0.25]], "relaxed_in": "r²SCAN", "starting_structure": "a calculated one from the Alexandria database"}, "ground_state": {"method": "r²SCAN", "program": "dft", "energy_above_hull_meV_per_atom": 103, "magnetic_order": "none"}, "notes_on_the_results": {"notes": ["Every transition is moved up by 0.41 eV, which makes the least direct gap 1.62 eV, as in HSE06. The band gap in HSE06 is 1.56 eV, and without phonons nothing is absorbed between the two.", "The transition across r²SCAN's least direct gap, at Γ, is weak: its Kane energy 2|p|²/m is 0.65 eV, as a mean over polarisations (1.9 along a, 0.00 along b and 0.00 along c). The first transition at that point whose mean Kane energy is 1 eV or more lies 2.25 eV higher.", "Some polarisation reaches 1 per μm at 1.63 eV, and at 1.95 eV all of them do, a spread of 0.32 eV. By axis, it is first reached at 1.63 eV along a, 1.87 eV along b and 1.95 eV along c.", "Up to 9 eV, the mean ε₂, smoothed by 0.1 eV, has peaks of 3.2 at 2.6 eV, 7.4 at 5.0 eV and 6.3 at 7.0 eV.", "Light of 589 nm lies above the direct gap, so the index there is the real part of a complex one, which we haven't tested and which can change fast with the wavelength. The mean index doesn't rise from 656 nm to 486, where it is 2.93 and 2.74, so it has no Abbe number.", "Sunlight (AM1.5G) offers 26.8 mA/cm² above the band gap of 1.56 eV, of which a film 500 nm thick on a mirror, with no reflection at its front, absorbs 22.1 by direct transitions. With only the radiative loss of a perfect absorber with that gap, a film's efficiency would be 25.7%.", "The remaining notes are on the crystal's structure and ground state.", "Without spin–orbit coupling, a narrow gap in r²SCAN of a compound of Sb, Te, Hg or Tl can be too wide as well as too narrow."]}, "run_times": {"this_property": ["HSE06 single point with band energies (14 atoms, 96 k-points, bands at 1 k-point): 38 s on 16 vCPUs (AMD EPYC).", "r²SCAN single point with independent-particle optics (14 atoms, 80 k-points, 40-point k-mesh for the optics, 163 bands, k·p interpolation between the k-points): 68 s on 4 vCPUs (AMD EPYC).", "r²SCAN single point with independent-particle optics (14 atoms, 80 k-points, 1 k-point for the optics, 61 empty bands): 20 s on 4 vCPUs (AMD EPYC).", "Together these used 16 vCPU-minutes."]}}